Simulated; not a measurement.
{"formula": "LiTaF6", "space_group": "R-3", "property": "surface energy and band edges", "of": {"face": "(1 1 -2 6)", "termination": "F, with 2 F at 0.33 Å beneath it as cut"}, "method": {"name": "r²SCAN on a slab, with HSE06 for the band edges that are marked so", "program": "dft", "known_error": "In our tests on ten faces, ionisation energies were on average 0.4 eV off in HSE06 and 0.8 in r²SCAN, and up to 1.1 and 1.7 too low (MgO), and seven faces' affinities 0.3 and 0.4 eV off on average, and up to 0.9 and 1.2; the surface energy is untested."}, "notes": ["The band edges are the crystal's own, and leave out the face's states in the gap.", "The cut breaks 6.4 Ta–F (1.91 Å) and 3.2 Li–F (2.01 Å) bonds per nm², for the two new faces together.", "The slab is bare and stoichiometric. A learned potential (PET-OMat) chose its cut and starting positions, from which r²SCAN relaxed it, with its middle held. A reconstruction may have been missed.", "The remaining notes are on the crystal's structure and ground state.", "The gap of a halide in r²SCAN is typically 25 to 35% too narrow, by our tests.", "With spin–orbit coupling a gap in r²SCAN is usually too narrow, so it needn't be nearer the real one than the gap without."], "caution": "Some of these results are doubtful; see the notes after them.", "structure": {"cell": {"a": 5.205, "c": 13.618}, "sites": [["Li", "3a", 0, 0, 0], ["Ta", "3b", 0, 0, 0.5], ["F", "18f", 0.0088, 0.4023, 0.2475]], "relaxed_in": "r²SCAN", "starting_structure": "a calculated one from the Materials Project", "slab": {"atoms": 80, "thickness_A": 17.1, "surface_cell": {"a": 7.53, "b": 9.01, "gamma": 113.5}}}, "values": {"surface_energy_J_per_m2": 0.22, "ionisation_energy_eV": 10.97, "electron_affinity_eV": 3.84, "ionisation_energy_hse06_eV": 12.13, "electron_affinity_hse06_eV": 3.47, "gap_at_face_eV": 6.64, "filled_surface_states_above_valence_top_eV": 0.48, "tensile_surface_stress_averaged_over_directions_N_per_m": 0.1, "outer_atoms_move_out_from_slab_middle_A": {"F": -0.48}}, "ground_state": {"method": "r²SCAN", "program": "dft", "energy_above_hull_meV_per_atom": 0, "magnetic_order": "none"}, "notes_on_the_results": {"notes": ["Relaxing forms new Ta–F bonds of 1.93 Å in place of severed ones.", "It moves F atoms by up to 3.0 Å, so the values are of a face that has rearranged, and may no longer end as it was cut.", "The gap is wider than any in our tests, so the band edges may be off by more than in those.", "The values leave out spin–orbit coupling, which takes the crystal's gap from 7.12 to 6.97 eV, and can move both band edges.", "Another cut of this face gives 0.22 J/m²."]}, "run_times": {"this_property": ["The learned potential PET-OMat, first guess at the structure, which DFT may not use (8 atoms): 13 s on 4 vCPUs (AMD EPYC).", "The learned potential PET-OMat, screening and relaxations of candidate slabs, 3 runs (at most 128 atoms): from 2.3 min (1 face) to 9.6 min (14 faces) on 16 vCPUs (AMD EPYC), summing to 16 min.", "r²SCAN relaxation in a fixed cell, 2 runs (cell with vacuum, 6 steps): 25 s (24 atoms, 12 k-points) and 72 s (56 atoms, 6 k-points) on 4 vCPUs.", "r²SCAN relaxation in a fixed cell, 6 runs (cell with vacuum): from 16 s (40 atoms, 12 k-points, 6 steps) to 58 s (32 atoms, 12 k-points, 6 steps) on 16 vCPUs (AMD EPYC), summing to 3.2 min.", "r²SCAN single point, 7 runs: from 6 s (8 atoms, 108 k-points) to 42 s (56 atoms, 9 k-points, cell with vacuum) on 4 vCPUs, summing to 2.3 min.", "r²SCAN single point, 8 runs (cell with vacuum): from 10 s (56 atoms, 4 k-points) to 28 s (40 atoms, 16 k-points) on 16 vCPUs, summing to 2.2 min.", "r²SCAN single point with band energies, 4 runs (cell with vacuum): from 26 s (48 atoms, 12 k-points, bands at 29 k-points) to 39 s (80 atoms, 9 k-points, bands at 17 k-points) on 16 vCPUs (AMD EPYC), summing to 2.2 min.", "r²SCAN single point with band energies (8 atoms, 4×4×4 k-mesh, bands at 1 k-point): 4 s on 4 vCPUs (AMD EPYC).", "HSE06 single point with band energies (8 atoms, 4×4×4 k-mesh, bands at 1 k-point): 6 s on 16 vCPUs (AMD EPYC).", "HSE06 single point, 4 runs (cell with vacuum): from 28 s (24 atoms, 9 k-points) to 53 s (56 atoms, 4 k-points) on 16 vCPUs, summing to 2.9 min.", "Together these used 7.3 vCPU-hours.", "These runs were for 4 cuts of its faces together."]}}